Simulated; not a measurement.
{"formula": "LiTlCaF6", "space_group": "P4_2nm", "property": "refractive index and optical absorption", "method": {"name": "r²SCAN by independent particles, moved to HSE06's gap, without excitons, local fields, phonons or spin–orbit coupling", "program": "dft", "known_error": "In our tests on 54 crystals with direct gaps over 1.2 eV, it missed the refractive index measured below the gap by 3% on average, while Abbe numbers were about a quarter too high, and absorption near the edge was often only half the measured."}, "notes": ["If p, d or f levels of Tl form a band edge, spin–orbit coupling mixes them, which can brighten a weak or forbidden transition, though not one that parity forbids, and can shrink the spread between polarisations.", "The onsets rest on HSE06's gap, which is too narrow in such halides, and leave out excitons, which lower a real edge and so take back part of that error. In our tests on five, that gap lay from 1.5 eV under the measured edge of absorption to 0.3 above it.", "The remaining notes are on the crystal's structure and ground state.", "The gap of a halide in r²SCAN is typically 25 to 35% too narrow, by our tests."], "values": {"refractive_index_at_long_wavelengths": 1.51, "electronic_permittivity": 2.28, "refractive_index_at_589_nm": 1.52, "refractive_index_at_589_nm_by_polarisation": {"across c": 1.51, "along c": 1.55}, "birefringence_at_long_wavelengths": 0.037, "birefringence_at_589_nm": 0.038, "abbe_number": 53, "onset_of_direct_absorption_at_1_per_μm_eV": 6.02, "onset_above_band_gap_eV": 0.41, "onset_of_direct_absorption_at_10_per_μm_eV": 6.35, "direct_absorption_at_589_nm_per_μm": 0, "efficiency_of_an_ideal_solar_cell_0.5_μm_thick_by_direct_absorption_percent": 0.0}, "structure": {"cell": {"a": 5, "c": 10.115}, "sites": [["Li", "2a", 0, 0, 0], ["Tl", "2a", 0, 0, 0.3339], ["Ca", "2a", 0, 0, 0.667], ["F", "4c", 0.1853, 0.1853, 0.1619], ["F", "4c", 0.1937, 0.1937, 0.8427], ["F", "4c", 0.2055, 0.2055, 0.4946]], "relaxed_in": "r²SCAN", "starting_structure": "a calculated one from the Alexandria database"}, "ground_state": {"method": "r²SCAN", "program": "dft", "energy_above_hull_meV_per_atom": 65, "magnetic_order": "none"}, "notes_on_the_results": {"notes": ["Every transition is moved up by 1.34 eV, which makes the least direct gap 5.75 eV, as in HSE06. The band gap in HSE06 is 5.61 eV, and without phonons nothing is absorbed between the two.", "The transition across r²SCAN's least direct gap, at Γ, is forbidden or nearly so: its Kane energy 2|p|²/m is under 0.01 eV. The first transition at that point whose mean Kane energy is 1 eV or more lies 0.29 eV higher.", "Some polarisation reaches 1 per μm at 6.01 eV, and at 6.15 eV all of them do, a spread of 0.14 eV. By axis, it is first reached at 6.01 eV across c and 6.15 eV along c.", "Up to 13 eV, the mean ε₂, smoothed by 0.1 eV, has peaks of 1.6 at 7.6 eV, 2.0 at 8.6 eV and 2.1 at 12.4 eV."]}, "run_times": {"this_property": ["HSE06 single point with band energies (18 atoms, 18 k-points, bands at 4 k-points): 11 s on 16 vCPUs (Intel Xeon).", "r²SCAN single point with independent-particle optics (18 atoms, 64 k-points, 133 bands, k·p interpolation between the k-points): 49 s on 4 vCPUs (Intel Xeon).", "r²SCAN single point with independent-particle optics (18 atoms, 64 k-points, 1 k-point for the optics, 42 empty bands): 21 s on 4 vCPUs (Intel Xeon).", "Together these used 7.6 vCPU-minutes."]}}